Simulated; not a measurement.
{"formula": "HgAl2Te4", "space_group": "I-4", "property": "relaxed structure and formation energy", "method": {"name": "r²SCAN+rVV10", "program": "dft", "known_error": "On compounds with a large volume per atom in our tests, it missed measured formation enthalpies by 0.06 eV per atom and volumes by 1.7% on average. Its competing phases and elements may have used one too. Put on one zero, their energies agreed within 0.13 meV per atom in nine of ten, but about one magnetic run in fifty ended in another state."}, "notes": ["A learned potential took the relaxation's first steps, and DFT finished it. No distortion of lower symmetry was looked for, except any that an order of spins or orbitals brings, so the crystal may be unstable against one.", "The values with spin–orbit coupling rest on a further run, with no atom moved. All the others leave it out.", "The hull is built from a list of measured and predicted phases of these elements, in the same method. Most of those were relaxed by a learned potential and then loosely by DFT, which in a few left the potential's cell as it was.", "A label such as Al1 counts that element's sites, in the structure's order.", "The formation energy is relative to solid Hg, fcc Al and trigonal Te.", "Our list of phases has no other structure of this formula, so none was compared.", "The gap in r²SCAN+rVV10 is typically 20 to 30% too narrow, by our tests.", "With spin–orbit coupling a gap in r²SCAN+rVV10 is usually too narrow, so it needn't be nearer the real one than the gap without."], "structure": {"cell": {"a": 6.176, "c": 11.795}, "sites": [["Hg", "2a", 0, 0, 0], ["Al", "2b", 0, 0, 0.5], ["Al", "2c", 0, 0.5, 0.25], ["Te", "8g", 0.2243, 0.2465, 0.6386]], "relaxed_in": "r²SCAN+rVV10", "before_relaxation": {"source": "a calculated one from the Materials Project", "space_group": "I-4", "cell": {"a": 6.226, "c": 11.907}, "sites": [["Hg", "2a", 0, 0, 0], ["Al", "2b", 0, 0, 0.5], ["Al", "2c", 0, 0.5, 0.25], ["Te", "8g", 0.227, 0.2423, 0.6371]]}}, "values": {"formation_energy_eV_per_atom": -0.455, "energy_above_hull_meV_per_atom": 0, "cohesive_energy_eV_per_atom": 3.06, "band_gap_eV": 1.53, "gap_is_direct": false, "least_direct_gap_eV": 1.56, "density_g_per_cm3": 5.65, "volume_Å3_per_atom": 32.13, "magnetic_order": "none", "formation_energy_with_spin_orbit_eV_per_atom": -0.453, "band_gap_with_spin_orbit_eV": 1.27, "least_direct_gap_with_spin_orbit_eV": 1.31, "dimensions_of_bonding": 3, "is_polar": false, "nearest_neighbours_Å": {"Al–Te": 2.63, "Hg–Te": 2.83}, "neighbours": {"Hg": "4 Te at 2.83 Å [HgTe₄ tetrahedron]", "Al1": "4 Te at 2.63 Å [AlTe₄ tetrahedron, angles 103 to 113°]", "Al2": "4 Te at 2.64 Å [AlTe₄ tetrahedron, angles 104 to 120°]", "Te": "2 Al at 2.63 and 2.64 Å and 1 Hg at 2.83 Å"}, "lowest_mixture_of_other_formulas": [{"formula": "Al2Te3", "space_group": "P2_1/c", "share_of_atoms": 0.571, "formation_energy_eV_per_atom": -0.526, "structure_is_from": "the Materials Project"}, {"formula": "Hg5Al2Te8", "space_group": "I-4m2", "share_of_atoms": 0.429, "formation_energy_eV_per_atom": -0.295, "structure_is_by_analogy": true}], "energy_above_that_mixture_meV_per_atom": -29}, "measured": ["Measured: density 5.81 g/cm³ (defect chalcopyrite, structure assignment marked uncertain).", "Measured: density 5.81 g/cm³ (defect chalcopyrite, structure assignment uncertain).", "Measured: density 5.79 g/cm³ (chalcopyrite type, tetragonal)."], "notes_on_the_results": {"notes": ["Through its 4 Te, Hg shares corners with 8 Al. Through its 4 Te, each Al shares corners with 4 Hg and 4 Al (Al–Te–Al 108°).", "The relaxed crystal is itself among the listed phases, one from the Materials Project, and the Materials Project or the COD lists a sample in its space group.", "No moments survive from a start with parallel spins.", "The band gap is indirect, from Γ to the zone-boundary point k = (0, 0, 1). The least direct gap lies at Γ. Here k is in the reciprocal axes of the conventional cell."]}, "run_times": {"relaxation_and_ground_state": ["r²SCAN+rVV10 single point, 3 runs (7 atoms): from 7 s (32 k-points) to 17 s (200 k-points) on 4 vCPUs (AMD EPYC), summing to 34 s.", "r²SCAN+rVV10 relaxation (7 atoms, 36 k-points, 5 steps): 13 s on 4 vCPUs (AMD EPYC).", "r²SCAN+rVV10 single point with band energies, 2 runs (7 atoms, 4×4×4 k-mesh): 15 s (bands at 26 k-points) and 18 s (bands at 62 k-points) on 4 vCPUs (AMD EPYC).", "r²SCAN+rVV10+SOC single point with band energies, 2 runs (7 atoms, 32 k-points): 8 s (bands at 8 k-points) and 10 s (with a search for the band edges over many further k-points) on 16 vCPUs (AMD EPYC).", "Together these used 10 vCPU-minutes."]}}